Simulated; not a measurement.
{"formula": "Ti6RhAs2", "space_group": "P-62m", "property": "Bader charges", "method": {"name": "r²SCAN, with Bader's analysis of the density", "program": "our DFT code", "known_error": "In our tests on over 100 crystals, our DFT code's and VASP's mean charges of an element differed by 0.01 e in the median, and by about 0.3 e at most, in perchlorates, where our DFT code's match a calculation with all the electrons."}, "notes": ["A Bader charge is not an oxidation state: in a salt it's usually smaller, and in an alloy it also counts how the atoms share the space.", "Our own script averages the atoms' charges, and gives any maximum of the density on a bond between two like atoms of a non-metal or metalloid to those atoms.", "Electrons between the atoms, as in an electride, count as an atom's unless the density has a maximum there."], "structure": {"cell": {"a": 7.055, "c": 3.351}, "sites": [["Ti", "3f", 0.4132, 0, 0], ["Ti", "3g", 0.7397, 0, 0.5], ["Rh", "1a", 0, 0, 0], ["As", "2d", "1/3", "2/3", 0.5]], "relaxed_in": "r²SCAN", "starting_structure": "a calculated one from the Alexandria database"}, "values": {"mean_charges_e": {"Ti": 1.06, "Rh": -2.52, "As": -1.92}, "mean_basin_volumes_Å3": {"Ti": 12.0, "Rh": 24.9, "As": 23.7}}, "ground_state": {"method": "r²SCAN", "program": "our DFT code", "energy_above_hull_meV_per_atom": 62, "magnetic_order": "none"}, "run_times": {"this_property": ["Our DFT code, r²SCAN single point with Bader charges (9 atoms, 735 k-points): 53 s on 4 vCPUs (Intel Xeon)."]}}